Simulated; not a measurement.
{"formula": "HoVO4", "space_group": "I4_1/amd", "property": "lattice thermal conductivity", "of": {"temperature_K": 600}, "method": {"name": "the phonons' Boltzmann equation with three-phonon, four-phonon and isotope scattering, and wave-like tunnelling between branches, on forces from r²SCAN", "program": "Our DFT code, phono3py 4.13 and FourPhonon 1.3, with our own scripts for the force constants", "known_error": "In our test of r²SCAN near 300 K on 7 crystals with such strongly damped phonons, it was typically a factor of 1.4 from the measured value, and mostly too low."}, "notes": ["The conductivity is a mean over directions, for the perfect lattice as it is at 0 K, whether or not that survives to this temperature.", "The force constants were fitted to the forces in 76 randomly displaced supercells, with Born charges found by perturbation theory in our DFT code with r²SCAN.", "The strongest bonds set the cubic forces' share, which says little of a loosely held atom.", "The carriers' medians are weighted by the heat that each mode carries, and that of the free path needn't be the product of the other two. These medians follow whichever modes still carry the heat, so more scattering can raise them.", "Branches are counted from the lowest at each wavevector.", "The phonons' mesh has 686 wavevectors, and a listed mode's share of the heat is that of all its equivalent wavevectors together. The modes nearest Γ also stand for the longer waves that the mesh misses, so their shares, and those of the lowest frequencies, depend on the mesh.", "Tunnelling between branches is in the conductivity, and is left out of the shares of the heat and of the medians.", "The 4f levels of Ho, which scatter phonons and hold heat in a real crystal, are left out.", "Wavevectors q are in the reciprocal axes of the conventional cell.", "Our tests of these vibrations against measurement had no crystal with a partly filled 4f shell in the core.", "The remaining notes are on the crystal's structure and ground state.", "Ho is calculated as trivalent, with its 4f electrons held in the core, so their moment and levels are left out. Its PAW file is pslibrary's, regenerated with an added f projector that was set by agreement with VASP.", "The gap in r²SCAN is usually too narrow, but the 4f levels that are left out, above all Pr's and Tb's, can really lie inside a wide gap, and make the real one narrower still."], "caution": "Some of these results are doubtful; see the notes after them.", "values": {"conductivity_W_per_m_K": 4.1, "conductivity_by_axis_W_per_m_K": {"a": 3.8, "b": 3.8, "c": 4.8}, "isotopically_pure_conductivity_W_per_m_K": 4.1, "conductivity_in_100_nm_grains_W_per_m_K": 3.3, "conductivity_by_axis_within_one_100_nm_grain_W_per_m_K": {"a": 3.0, "b": 3.0, "c": 4.0}, "frequency_below_which_heat_is_carried_in_100_nm_grains_cm-1": {"50%": 73, "90%": 322}, "percent_of_heat_by_the_lowest_three_branches_in_100_nm_grains": 71, "lattice_thermal_diffusivity_mm2_per_s": 1.4, "isochoric_heat_capacity_MJ_per_m3_K": 2.87, "heat_carriers": {"median_free_path_nm": 15, "median_speed_km_per_s": 2.9, "median_lifetime_ps": 4.8, "percent_of_heat_capacity_that_carries_half_the_heat": 1.2}, "frequency_below_which_heat_is_carried_cm-1": {"50%": 66, "90%": 282}, "percent_of_heat_by_frequency_cm-1": {"0 to 50": 30, "50 to 100": 44, "100 to 150": 10, "150 to 200": 4, "200 to 250": 1, "250 to 300": 1, "300 to 350": 3, "350 to 400": 2, "over 400": 5}, "percent_of_heat_by_branch": {"1": 33, "2": 25, "3": 19, "4": 1, "5": 2, "6": 3, "7 to 36": 17}, "modes_that_carry_the_most_heat": [{"branch": 3, "at": "q = (1/7, 0, 1/7)", "equivalent_wavevectors": 8, "frequency_cm-1": 66, "speed_km_per_s": 6.3, "lifetime_ps": 6.7, "percent_of_heat": 3.7}, {"branch": 1, "at": "q = (1/7, 0, 0)", "equivalent_wavevectors": 4, "frequency_cm-1": 12, "speed_km_per_s": 1.8, "lifetime_ps": 160, "percent_of_heat": 3.6}, {"branch": 3, "at": "q = (1/7, 0, 0)", "equivalent_wavevectors": 4, "frequency_cm-1": 44, "speed_km_per_s": 6.3, "lifetime_ps": 12, "percent_of_heat": 3.3}, {"branch": 3, "at": "q = (1/7, 1/7, 1/7)", "equivalent_wavevectors": 8, "frequency_cm-1": 72, "speed_km_per_s": 5.9, "lifetime_ps": 6.3, "percent_of_heat": 2.6}, {"branch": 1, "at": "q = (1/7, 0, 1/7)", "equivalent_wavevectors": 8, "frequency_cm-1": 26, "speed_km_per_s": 2.7, "lifetime_ps": 25, "percent_of_heat": 2.5}, {"branch": 2, "at": "q = (1/7, 0, 0)", "equivalent_wavevectors": 4, "frequency_cm-1": 19, "speed_km_per_s": 2.9, "lifetime_ps": 39, "percent_of_heat": 2.4}, {"branch": 2, "at": "q = (1/7, 0, 1/7)", "equivalent_wavevectors": 8, "frequency_cm-1": 41, "speed_km_per_s": 4.1, "lifetime_ps": 10, "percent_of_heat": 2.3}, {"branch": 2, "at": "q = (2/7, 1/7, 0)", "equivalent_wavevectors": 8, "frequency_cm-1": 47, "speed_km_per_s": 5.0, "lifetime_ps": 8.5, "percent_of_heat": 2.1}], "heat_capacity_weighted_anharmonic_linewidth_percent_of_frequency": 4.4, "cubic_forces_at_classical_thermal_displacements_percent_of_harmonic": 19, "four_phonon_percent_of_heat_carrying_phonons_scattering": 12, "tunnelling_percent_of_conductivity": 12}, "structure": {"origin_choice": 2, "cell": {"a": 7.09, "c": 6.25}, "sites": [["Ho", "4a", 0, 0.75, 0.125], ["V", "4b", 0, 0.25, 0.375], ["O", "16h", 0, 0.0653, 0.2001]], "relaxed_in": "r²SCAN", "starting_structure": "a measured one from the Crystallography Open Database"}, "ground_state": {"method": "r²SCAN", "program": "our DFT code", "energy_above_hull_meV_per_atom": 0, "magnetic_order_without_4f_moments": "none"}, "notes_on_the_results": {"notes": ["The conductivity would be 15% higher without four-phonon scattering, and 1% higher in the relaxation-time approximation.", "Our own correction for the longest sound waves, which phono3py's mesh samples poorly, gives 10% of the conductivity.", "The grains' walls are taken to scatter every phonon. The conductivity in grains includes 0.49 W/(m K) of tunnelling, which was calculated again with the walls' scattering added to the modes' widths. The values by axis within one grain include tunnelling.", "Tunnelling isn't calculated again for the mean values without four-phonon scattering and with one isotope of each element, but is held at 0.49 W/(m K).", "By the fitted force constants, the lowest optical mode at Γ is 92 cm⁻¹, moving the atoms mostly perpendicular to c, with 100% of its kinetic energy on O; and the lowest mode of the waves that double the cell, at the zone-boundary point q = (0, 0, 1), is 52 cm⁻¹, moving the atoms mostly perpendicular to c, with 65% of its kinetic energy on Ho, 18% on O and 17% on V. A mode can be low because its atoms are heavy, so these shares needn't show which atom is held most loosely.", "At 600 K its phonons are strongly damped. Heat then also shifts their frequencies, which is left out, and can change the value by a third or more.", "A separate calculation of its harmonic spectrum, by frozen waves, found no imaginary mode at its own wavevectors.", "The remaining notes are on the crystal's structure and ground state.", "Only estimates put some other structures of this formula higher, so one may still be lower. They rest partly on a stored DFT result in our DFT code's r²SCAN+rVV10, shifted by a fit to the scale of our DFT code's r²SCAN, and partly on structures that a learned potential relaxed, and DFT didn't."]}, "run_times": {"this_property": ["Drawing of randomly displaced supercells: 1 s on 4 vCPUs (Intel Xeon).", "Our DFT code, r²SCAN single point, 38 runs: from 17 s (36 atoms, 2×2×2 k-mesh) to 31 s (48 atoms, 2×2×2 k-mesh) on 4 vCPUs (AMD EPYC), summing to 16 min.", "Our DFT code, r²SCAN single point, 42 runs: from 9 s (48 atoms, 12 k-points) to 22 s (60 atoms, 9 k-points) on 16 vCPUs, summing to 9.4 min.", "Our DFT code, r²SCAN DFPT permittivity and Born charges with their ground state (12 atoms, 4×4×4 k-mesh): 1.7 min on 4 vCPUs (AMD EPYC).", "phono3py and FourPhonon, phonon Boltzmann transport with three-phonon scattering and randomly sampled four-phonon processes, after a fit of force constants to given forces (12 atoms, 686 three-phonon q-points): 2.8 min on 16 vCPUs (AMD EPYC).", "Together these used 4.4 vCPU-hours."]}}